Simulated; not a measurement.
{"formula": "Pb2Mn2O5", "space_group": "Pnma", "property": "effective masses", "method": {"name": "r²SCAN+U without spin–orbit coupling or phonons, as the bare bands' conductivity masses, averaged over each edge's carriers at 300 K", "program": "The DFT code and BoltzTraP2 26.3.1"}, "notes": ["A carrier's mass is the harmonic mean over directions.", "The distance to the next band is the least at one k-point, among the states within 0.1 eV of the edge.", "The moments are held in their order, which a real crystal may have lost at 300 K. Another order, even of nearly the same energy, can halve or double a heavy mass.", "Values are capped at 50 mₑ. A heavier mass is only rough, and the interpolation's noise can make it far too light.", "These masses can depend strongly on the U, and with the same U two codes differed by a quarter in one of our tests. Real carriers in such a crystal may hop as small polarons, which are left out.", "Coordinates of k are in the reciprocal axes of the conventional cell.", "The remaining notes are on the crystal's structure and ground state.", "In our tests on oxides, the gap in r²SCAN with a U missed measured ones by 0.5 eV on average, and was about as often too wide as too narrow.", "r²SCAN+U can choose the wrong magnetic order, or give one to a crystal that really has none."], "caution": "Some of these results are doubtful; see the notes after them.", "structure": {"cell": {"a": 5.835, "b": 3.79, "c": 21.796}, "sites": [["Pb", "4c", 0.0755, 0.25, 0.0707], ["Pb", "4c", 0.1447, 0.25, 0.3111], ["Mn", "4c", 0.4305, 0.25, 0.9501], ["Mn", "4c", 0.3966, 0.25, 0.6856], ["O", "4c", 0.0603, 0.25, 0.1762], ["O", "4c", 0.1024, 0.25, 0.4715], ["O", "4c", 0.1941, 0.25, 0.8934], ["O", "4c", 0.2011, 0.25, 0.6124], ["O", "4c", 0.1555, 0.25, 0.7574]], "relaxed_in": "r²SCAN+U (U = 1.7 eV on Mn)", "starting_structure": "a calculated one from the Materials Project"}, "values": {"electron_mass_mₑ": 0.78, "electron_masses_by_direction_mₑ": {"along b": 0.28, "along a": 3.2, "along c": "over 50"}, "electron_density_of_states_mass_mₑ": 1.5, "effective_density_of_conduction_states_at_300_K_per_cm3": 4.8e+19, "conduction_bottom_at": "Γ", "distance_to_the_next_conduction_band_of_its_spin_eV": 0.18, "hole_mass_mₑ": 3.1, "hole_masses_by_direction_mₑ": {"along b": 1.9, "along a": 2.3, "along c": "over 50"}, "hole_density_of_states_mass_mₑ": 6.0, "effective_density_of_valence_states_at_300_K_per_cm3": 3.7e+20, "valence_top_at": "near k = (0.17, 0.26, 0.5)", "distance_to_the_next_valence_band_of_its_spin_eV": 0.02}, "ground_state": {"method": "r²SCAN+U", "program": "dft", "energy_above_hull_meV_per_atom": 50, "magnetic_order": "antiferromagnetic"}, "notes_on_the_results": {"notes": ["Electrons, whose edge lies at Γ: 0.28 mₑ along b, 3.24 along a and 380 along c, with a harmonic mean of 0.78. Their density-of-states mass, with all bands and valleys, is 1.54 mₑ. At the edge's own wavevector, the next band of its spin lies 0.22 eV higher. Among the states within 0.1 eV of the edge, that vertical distance falls to about 0.18 eV.", "Holes, whose edge lies at a point near k = (0.17, 0.26, 0.5): 1.89 mₑ along b, 2.29 along a and over 2600 along c, with a harmonic mean of 3.10. Their density-of-states mass, with all bands and valleys, is 6.00 mₑ. At the edge's own wavevector, the next band of its spin lies 0.23 eV lower. Among the states within 0.1 eV of the edge, that vertical distance falls to about 0.02 eV.", "HSE06 puts the valence top at Γ, so the holes' masses may differ from these.", "The gap of these bands, 0.49 eV, is well under HSE06's, 1.74, but HSE06 can overstate the gaps of such compounds, so either may be the nearer.", "The real crystal may be a metal, without these band edges.", "The remaining notes are on the crystal's structure and ground state.", "The crystal's relaxation moved far from the starting structure.", "The ground state's band edges weren't searched for again with spin–orbit coupling, so its gap with that may be too wide."], "on_the_method": {"known_error": "We have no test on magnets or on bands as narrow as its holes', whose masses depend strongly on the functional and the U, and whose real carriers often hop as small polarons."}}, "run_times": {"this_property": ["r²SCAN+U single point with band energies, 7 runs (36 atoms, 80 k-points, spin-polarised): from 62 s (bands at 1 k-point) to 7.7 min (bands at 320 k-points) on 16 vCPUs (AMD EPYC), summing to 31 min.", "BoltzTraP2, band interpolation and Boltzmann transport (36 atoms, 12 bands, 691 irreducible k-points): 21 s on 4 vCPUs (AMD EPYC).", "Together these used 8.2 vCPU-hours."]}}